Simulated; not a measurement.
{"subject": "Diffusion of one Ru adatom on Ru(0001) under 1.5% of biaxial compression", "series": ["Adatoms on Ru(0001) under 1.5% of biaxial compression, in which the adatom changes", "Ru adatoms on Ru(0001), under strain, in which the biaxial strain changes"], "substrate": "The cell has Ru₆₄ and one adatom, in 10.62 × 10.62 Å at 60°, and is 21.9 Å high. It was cut from the hcp crystal (a = 2.697 Å in r²SCAN+rVV10, and r²SCAN+rVV10's c/a of 1.577), with close-packed rows along x, and its lowest 32 atoms are held. The clean slab was relaxed in each semilocal method, also from one random shake, which found nothing lower by over 0.02 eV. No other reconstruction was tried, whatever the real face does.", "method": {"r²SCAN+rVV10": "Plane-wave PAW in the DFT code, with a cutoff of 450 eV (the middle of a smooth one), 3 × 3 k-points centred on Γ, Gaussian smearing of 0.15 eV extrapolated to zero, and a dipole correction. Spin is collinear, with a free moment. Each site and saddle is converged to 0.03 eV/Å on DFT's own forces, and each saddle's DFT curvature along its path is negative or nearly zero, unless a doubt says otherwise. Forces had an SCF tolerance of 1e-6 eV an atom, which is looser than the default. Each energy had the default, and the program's search for lower electronic states.", "PBEsol": "Converged in the same way at its own lattice constant (-0.2%), with a cutoff of 420 eV. Its points began at r²SCAN+rVV10's, and it had no search of its own for other sites or paths.", "RPBE": "Converged in the same way at its own lattice constant (+1.4%), with a cutoff of 420 eV. Its points began at r²SCAN+rVV10's, and it had no search of its own for other sites or paths.", "search": "The learned potential PET-MAD-S v1.6.0 and then PET-OMat-S v1.0.0, corrected to this case's 13 r²SCAN+rVV10 points, proposed the structures. From 6 unlike places it found 2 sites and traced 2 paths between sites, and 1 exchange with one surface atom, of which DFT followed the lowest if it came within about 0.6 eV of the hops. Every energy here is DFT's, but which sites a saddle joins, and the stability of each point in other directions, rest on that corrected potential.", "left_out": "The energies have no zero-point or thermal part, and no spin–orbit coupling. The cell is neutral, and the surface has no defects but those named."}, "known_errors": ["No measurement on a strained, capped, alloyed or partly covered metal was compared. Against 87 measured barriers on flat faces, mostly of metals, r²SCAN+rVV10's median error is 26% (0.08 eV), more often too high than too low, which misses our mark of 20%. Between cases that share an adatom or a substrate and differ by over 0.1 eV, it has the right order in 169 of 186 pairs, with a mean error of 47% of the mean difference. The measurements have errors too, and those of different laboratories sometimes differ severalfold. On the 67 that all three have, the median errors are 25% in r²SCAN+rVV10, 26% in PBEsol and 19% in RPBE.", "Against 26 measured adsorption energies of metal atoms, nearly all on metals, r²SCAN+rVV10's median error is 26% (0.53 eV; always guessing the measured median gives 15%), and it binds too strongly in 21. That misses our mark of 10%.", "A harder search from other starts, begun on another potential, was made for 24 random cases of this sort. It changed none of 31 barriers by over 0.03 eV, and 2 more had a value in only one of the searches. Rearranged structures are only met by chance, and it met one over 0.1 eV below the usual search's lowest in 1 of those cases. In one its lowest site was 1.6 eV (20%) higher.", "In 15 random cases on flat metals, two more layers with a finer k-mesh and more vacuum changed barriers by a mean of 0.01 eV (2% of their mean size) and at most 0.03 eV, and adsorption energies by a mean of 0.04 eV (1% or less of their mean size) and at most 0.14 eV. In 1 case the larger cell gave no barrier. In one more the two cells' lowest sites were unlike structures, 2.8 eV apart.", "In 11 random cases on flat metals, a wider cell changed barriers by a mean of 0.01 eV (3% of their mean size) and at most 0.07 eV, and adsorption energies by a mean of 0.04 eV (1% of their mean size) and at most 0.11 eV. In one more the two cells' lowest sites were unlike structures, 1.1 eV apart."], "meanings": "An adsorption energy is from the clean slab and the free atom, and is negative where the atom binds. A barrier for hopping is the highest saddle on the lowest route that was found from the adatom's lowest site to a copy of it, less that site's energy. A structure counts as rearranged, and not as a site, if an atom of the slab has left its place, or if the adatom lies over 2 Å below where it would touch the slab from above (by covalent radii).", "energies_eV": {"barrier for hopping, in the easiest direction": {"r²SCAN+rVV10": 0.365, "PBEsol": 0.519, "RPBE": 0.454}, "adsorption energy": {"r²SCAN+rVV10": -5.151, "PBEsol": -6.115, "RPBE": -4.67}}, "agreement_between_methods": ["The barrier for hopping spans 0.154 eV among these 3 methods, or 35% of their mean size.", "The adsorption energy spans 1.445 eV among these 3 methods, or 27% of their mean size.", "They agree on the sign of each energy that more than one of them gives."], "rates_per_second": {"about": "At 25, 100, 250 and 400 °C, for crossing one copy of that saddle from the site that its barrier counts from, by transition-state theory with no tunnelling or recrossing. Every method takes r²SCAN+rVV10's prefactors, which treat the adatom alone, on a held slab, as a quantum harmonic oscillator. The prefactors haven't been checked against measurements, and an error of 0.1 eV in a barrier changes a rate 49-fold at 25 °C and 5.6-fold at 400 °C.", "hopping, in the easiest direction": {"prefactor": "2.7e12, 2.7e12, 2.7e12, 2.7e12 (from vibrations of 3.0, 3.0 and 5.1 THz at the site, and 3.1 and 5.4 THz across the saddle)", "r²SCAN+rVV10": "1.8e6, 3.1e7, 8.1e8, 4.9e9", "PBEsol": "4.5e3, 2.6e5, 2.7e7, 3.5e8", "RPBE": "5.7e4, 2.0e6, 1.1e8, 1.1e9", "fastest_over_slowest": "4.0e2, 1.2e2, 30, 14"}}, "routes_in_r²SCAN+rVV10": {"barrier for hopping, in the easiest direction": "Routes of this height span the whole plane. On the corrected potential one of them has 2 moves, of 1.5 and 1.5 Å, and advances by (-1.3, -2.3) Å."}, "sites_and_saddles_in_r²SCAN+rVV10": {"lowest site": {"place": "an hcp hollow (above an atom of the second layer)", "nearest_neighbours_A": "3 Ru at 2.40", "height_over_the_clean_slab's_outermost_atom_A": 1.81, "most_displaced_atom_of_the_slab": "Ru, by 0.12 Å", "adatom's_Bader_charge_e": 0.01, "adatom's_Hirshfeld_moment_muB": 1.47, "cell's_moment_muB": 2.11, "change_in_the_work_function_eV": -0.52, "atoms_around_the_adatom_A": "Ru 0.00 0.00 0.00; Ru 0.00 1.64 -1.75; Ru -1.42 -0.82 -1.75; Ru 1.42 -0.82 -1.75; Ru -2.66 1.54 -1.80; Ru 2.66 1.54 -1.80; Ru 0.00 -3.08 -1.80; Ru 0.00 0.00 -3.90"}, "saddle of the hop": {"energy_over_the_lowest_site_eV": 0.365, "place": "0.3 Å from a bridge", "nearest_neighbours_A": "2 Ru at 2.39, 1 Ru at 2.75", "height_over_the_clean_slab's_outermost_atom_A": 1.95, "most_displaced_atom_of_the_slab": "Ru, by 0.09 Å", "adatom's_Bader_charge_e": 0.08, "adatom's_Hirshfeld_moment_muB": 2.13, "cell's_moment_muB": 2.6, "change_in_the_work_function_eV": -0.56, "adatom's_rough_share_of_the_motion_along_the_path": 0.95, "atoms_around_the_adatom_A": "Ru 0.00 0.00 0.00; Ru 0.48 -1.35 -1.92; Ru -0.93 1.09 -1.92; Ru 1.74 1.00 -1.88; Ru -2.22 -1.28 -1.91; Ru 3.09 -1.29 -1.94; Ru 0.43 3.33 -1.94; Ru -0.91 -0.52 -4.05; Ru -0.91 -3.60 -1.95; Ru -3.57 1.01 -1.95"}, "other site 1": {"energy_over_the_lowest_site_eV": 0.32, "place": "an fcc hollow (above no atom of the second layer)", "nearest_neighbours_A": "1 Ru at 2.46, 2 Ru at 2.47", "height_over_the_clean_slab's_outermost_atom_A": 1.96, "most_displaced_atom_of_the_slab": "Ru, by 0.07 Å", "adatom's_Bader_charge_e": 0.09, "adatom's_Hirshfeld_moment_muB": 2.15, "cell's_moment_muB": 2.35, "change_in_the_work_function_eV": -0.56, "atoms_around_the_adatom_A": "Ru 0.00 0.00 0.00; Ru 1.35 0.77 -1.91; Ru -1.37 0.77 -1.90; Ru -0.01 -1.58 -1.90; Ru -0.01 3.06 -1.95; Ru 2.65 -1.55 -1.95; Ru -2.67 -1.55 -1.95"}}, "clean_surface": {"work_function_eV": {"r²SCAN+rVV10": 5.23, "PBEsol": 5.25, "RPBE": 4.91}, "top_layer's_d_band_centre_from_the_Fermi_level_eV": {"r²SCAN+rVV10": {"Ru": -1.63}}}, "free_atom": {"moment_muB": {"r²SCAN+rVV10": 4.0, "PBEsol": 4.0, "RPBE": 4.0}}, "notes_on_the_results": {"doubts": ["The methods give the adatom unlike spins at its lowest site, with 1.5 μB in r²SCAN+rVV10, 0.0 μB in PBEsol and 0.0 μB in RPBE."]}, "run_times": ["r²SCAN+rVV10 relaxation of a bulk metal in the DFT code (2 atoms): 12 s on 8 vCPUs (AMD EPYC).", "r²SCAN+rVV10 relaxation of a clean slab (64 atoms): 849 s on 16 vCPUs (AMD EPYC).", "search for sites and paths on the learned potential PET-MAD-S v1.6.0 (65 atoms): 157 s on 8 vCPUs (AMD EPYC).", "r²SCAN+rVV10 single points that steer the search in the DFT code, 2 runs (65 atoms): 207 to 221 s each on 16 vCPUs (AMD EPYC).", "search for sites and paths on the learned potential PET-OMat-S v1.0.0, corrected to the DFT points so far, 3 runs (65 atoms): 86 to 174 s each on 8 vCPUs (AMD EPYC).", "r²SCAN+rVV10 points that settle a minimum, and its search for lower states, in the DFT code, 2 runs (65 atoms): 547 to 801 s each on 16 vCPUs (AMD EPYC).", "r²SCAN+rVV10 points that settle a saddle, and its search for lower states, in the DFT code (65 atoms): 868 s on 16 vCPUs (AMD EPYC).", "r²SCAN+rVV10 single point of a clean slab, with the search for lower states, in the DFT code (64 atoms): 1,135 s on 16 vCPUs (AMD EPYC).", "r²SCAN+rVV10 states of a free atom in the DFT code (1 atoms): 40 s on 8 vCPUs (AMD EPYC).", "r²SCAN+rVV10 single points for the adatom's vibrations in the DFT code, 2 runs (65 atoms): 626 to 643 s each on 16 vCPUs (AMD EPYC).", "PBEsol relaxation of a bulk metal in the DFT code (2 atoms): 8 s on 8 vCPUs (AMD EPYC).", "PBEsol relaxation of a clean slab, 2 runs (64 atoms): 26 to 295 s each on 16 vCPUs (AMD EPYC).", "PBEsol single point of a clean slab, with the search for lower states, in the DFT code (64 atoms): 287 s on 16 vCPUs (AMD EPYC).", "PBEsol states of a free atom in the DFT code (1 atoms): 14 s on 8 vCPUs (AMD EPYC).", "PBEsol points that settle a minimum, and its search for lower states, in the DFT code (65 atoms): 547 s on 16 vCPUs (AMD EPYC).", "PBEsol points that settle a saddle, and its search for lower states, in the DFT code (65 atoms): 874 s on 16 vCPUs (AMD EPYC).", "RPBE relaxation of a bulk metal in the DFT code (2 atoms): 8 s on 8 vCPUs (AMD EPYC).", "RPBE relaxation of a clean slab, 2 runs (64 atoms): 19 to 280 s each on 16 vCPUs (AMD EPYC).", "RPBE single point of a clean slab, with the search for lower states, in the DFT code (64 atoms): 216 s on 16 vCPUs (AMD EPYC).", "RPBE states of a free atom in the DFT code (1 atoms): 16 s on 8 vCPUs (AMD EPYC).", "RPBE points that settle a minimum, and its search for lower states, in the DFT code (65 atoms): 1,218 s on 16 vCPUs (Intel Xeon).", "RPBE points that settle a saddle, and its search for lower states, in the DFT code (65 atoms): 369 s on 16 vCPUs (Intel Xeon)."]}